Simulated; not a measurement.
{"formula": "Y3Ga5O12", "space_group": "Ia-3d", "property": "relaxed structure and ground state", "method": {"name": "r²SCAN0", "program": "dft", "in_general": "The crystal is relaxed with density functional theory in a plane-wave PAW code, using r²SCAN0, a hybrid of r²SCAN with a quarter of exact exchange, with spin. DFT starts from a learned potential's guess (PET-MAD or PET-OMat) where that lies near the starting structure, and from the starting structure too where the guess goes far. A few collinear magnetic orders are tried wherever a moment survives, and the relaxation keeps the starting symmetry unless such an order lowers it. All this is at 0 K, for perfectly ordered crystals, without zero-point energy, spin–orbit coupling, a Hubbard U or long-range dispersion forces. Here r²SCAN relaxes each crystal first and searches its magnetic orders. r²SCAN0 then relaxes it again on a coarser k-mesh, and its energy is corrected to the usual mesh by the change that r²SCAN shows between the two. In HSE06, where we tested it, that leaves an error of about 2 meV per atom in an insulator, and up to 20 in a metal. Where both functionals give a crystal no moments and a gap of over 0.15 eV, and r²SCAN shows that the coarser mesh displaces its structure, that is corrected in the same way."}, "values": {"volume_Å3_per_atom": 11.37, "density_g_per_cm3": 5.89, "formation_energy_eV_per_atom": -2.884, "band_gap_eV": 6.67, "least_direct_gap_eV": 6.67, "magnetic_order": "none"}, "structure": {"cell": {"a": 12.208}, "sites": [["Y", "24c", 0.125, 0, 0.25], ["Ga", "16a", 0, 0, 0], ["Ga", "24d", 0.375, 0, 0.25], ["O", "96h", 0.0279, 0.055, 0.6498]], "relaxed_in": "r²SCAN0", "starting_structure": "a measured one from the Crystallography Open Database", "before_relaxation": {"space_group": "Ia-3d", "cell": {"a": 12.273}, "sites": [["Y", "24c", 0.125, 0, 0.25], ["Ga", "16a", 0, 0, 0], ["Ga", "24d", 0.375, 0, 0.25], ["O", "96h", 0.0274, 0.0546, 0.6493]]}}, "measured": ["Measured at an unlisted temperature: a = 12.273 Å (Nakatsuka et al., Acta Crystallographica B, 1995; COD 2101373). The relaxed volume is 1.6% smaller. In the measured cell, the relaxed fractional coordinates put every atom within 0.01 Å of its measured place."], "notes_on_the_results": {"notes": ["Relaxed Y₃Ga₅O₁₂: space group Ia-3d, 80 atoms in the primitive cell, 11.37 Å³ per atom, 5.89 g/cm³", "Neighbours: Y has 8 O (4 at 2.33 and 4 at 2.42 Å). Ga1 has 6 O at 1.98 Å [GaO₆ octahedron, angles 84 to 96°]. Ga2 has 4 O at 1.83 Å [GaO₄ tetrahedron, angles 99 to 115°]. O has 2 Ga at 1.83 and 1.98 Å (127° apart) and 2 Y at 2.33 and 2.42 Å. The shortest Y–Ga distance is 3.05 Å, Ga–Ga 3.41 Å and Y–Y 3.74 Å.", "Formation energy: −2.884 eV per atom, from hcp Y (space group P6_3/mmc, antiferromagnetic in the lowest state that our search found in r²SCAN0, unlike the real metal), α-Ga (space group Cmce) and O₂ molecules.", "Magnetism: no moments.", "r²SCAN had relaxed the crystal to 11.58 Å³ per atom.", "Band gap (r²SCAN0): 6.67 eV, direct, at Γ. On this structure r²SCAN's gap is 4.42 eV, and direct."]}, "run_times": {"this_calculation": ["The learned potential PET-MAD, first guess at the structure, which DFT may not use (80 atoms): 13 s on 4 vCPUs (AMD EPYC).", "r²SCAN single point, 2 runs (80 atoms): 3 s (4×4×4 k-mesh) and 6 s (3×3×3 k-mesh, spin-polarised) on one H100 GPU.", "r²SCAN single point (80 atoms, 4×4×4 k-mesh): 17 s on 16 vCPUs (AMD EPYC).", "r²SCAN single point (80 atoms, 2×2×2 k-mesh): 26 s on 4 vCPUs (AMD EPYC).", "r²SCAN relaxation (80 atoms, 3×3×3 k-mesh, 4 steps): 7 s on one H100 GPU.", "r²SCAN0 relaxation (80 atoms, 2×2×2 k-mesh, 4 steps): 15 min on 32 vCPUs (Intel Xeon).", "r²SCAN single point with band energies, 2 runs (80 atoms, 3×3×3 k-mesh): 19 s (bands at 8 k-points) and 20 s (bands at 2 k-points) on 16 vCPUs (AMD EPYC).", "r²SCAN0 single point (80 atoms, 2×2×2 k-mesh): 5.0 min on 16 vCPUs (Intel Xeon).", "Together these used 9.6 vCPU-hours and 16 s of an H100."]}}